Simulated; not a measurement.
{"formula": "Li3Ga(BO3)2", "space_group": "P-1", "property": "Seebeck coefficient against doping and temperature", "of": {"carriers": "holes"}, "method": {"name": "Boltzmann equation at a constant relaxation time, on HSE06's bands with spin–orbit coupling, as our own script fitted them to its levels and r²SCAN's", "program": "The DFT code and BoltzTraP2 26.3.1", "known_error": "In our only tests with gaps over 1 eV in r²SCAN, on three oxides and TiCoSb, whose gaps reach 2.2 eV, it fell short of all 14 measured coefficients, typically by a third."}, "notes": ["BoltzTraP2 interpolated the bands from 224 k-points that symmetry leaves distinct, and misses further points near the edges by about 1 meV.", "Each mass is that of one parabolic band with as many holes and the same conductivity or Seebeck coefficient.", "The values without an axis are for grains of all orientations side by side. In so low a symmetry the axes are the conductivity's principal ones, which are found anew at each doping and temperature.", "While one sign of carrier conducts, the coefficient depends on how the relaxation time changes with energy, and not on its length. The second set of values has scattering in proportion to the density of states, which in doped crystals missed measurements by more, nearly always falling short, and sometimes had the wrong sign.", "Doping only moves the Fermi level in the static crystal's bands, which is crude at 10²¹ per cm³. Phonon drag and polarons are left out, and whether the crystal can be so doped or so heated isn't calculated.", "The remaining notes are on the crystal's structure and ground state.", "The gap in r²SCAN is typically 20 to 30% too narrow, by our tests."], "caution": "Some of these results are doubtful; see the notes after them.", "structure": {"cell": {"a": 4.924, "b": 6.202, "c": 7.895, "alpha": 74.67, "beta": 90.84, "gamma": 90.46}, "sites": [["Li", "2i", 0.1761, 0.5335, 0.26], ["Li", "2i", 0.1659, 0.2425, 0.6085], ["Li", "2i", 0.3223, 0.4021, 0.9259], ["Ga", "2i", 0.3541, 0.0512, 0.2688], ["B", "2i", 0.1613, 0.8248, 0.9105], ["B", "2i", 0.3408, 0.6742, 0.5703], ["O", "2i", 0.1217, 0.1737, 0.0902], ["O", "2i", 0.2063, 0.5111, 0.6832], ["O", "2i", 0.2236, 0.7833, 0.4078], ["O", "2i", 0.2995, 0.6684, 0.0305], ["O", "2i", 0.2895, 0.9857, 0.778], ["O", "2i", 0.3894, 0.2661, 0.3985]], "relaxed_in": "r²SCAN", "starting_structure": "a calculated one from the Materials Project"}, "values": {"net_doping_per_cm3": [1e+18, 1e+19, 1e+20, 1e+21], "seebeck_coefficient_microvolt_per_K": {"300 K": [737, 538, 340, 144], "600 K": [784, 586, 387, 187], "900 K": [812, 614, 416, 216]}, "seebeck_coefficient_with_scattering_by_density_of_states_microvolt_per_K": {"300 K": [712, 514, 318, 133], "600 K": [770, 572, 374, 174], "900 K": [799, 601, 402, 202]}, "seebeck_coefficient_by_axis_microvolt_per_K": {"best conducting": {"300 K": [739, 540, 342, 143], "600 K": [777, 578, 380, 177], "900 K": [799, 600, 402, 200]}, "second": {"300 K": [726, 528, 330, 142], "600 K": [801, 602, 404, 210], "900 K": [837, 639, 440, 243]}, "third": {"300 K": [744, 546, 348, 157], "600 K": [823, 625, 427, 232], "900 K": [868, 670, 471, 275]}}, "conductivity_over_relaxation_time_1e18_per_ohm_m_s": {"300 K": [0.0033, 0.032, 0.32, 2.8], "600 K": [0.0022, 0.022, 0.22, 2.0], "900 K": [0.0016, 0.016, 0.15, 1.4]}, "conductivity_over_relaxation_time_by_axis_1e18_per_ohm_m_s": {"best conducting": {"300 K": [0.0073, 0.073, 0.73, 6.5], "600 K": [0.0049, 0.048, 0.48, 4.3], "900 K": [0.0033, 0.033, 0.32, 2.9]}, "second": {"300 K": [0.0019, 0.019, 0.19, 1.6], "600 K": [0.0013, 0.013, 0.13, 1.2], "900 K": [0.001, 0.01, 0.1, 0.99]}, "third": {"300 K": [0.00048, 0.0048, 0.048, 0.42], "600 K": [0.00039, 0.0039, 0.038, 0.37], "900 K": [0.00034, 0.0034, 0.034, 0.33]}}, "fermi_level_below_the_valence_band_top_eV": {"300 K": [-0.17, -0.11, -0.05, 0.02], "600 K": [-0.39, -0.27, -0.15, -0.02], "900 K": [-0.62, -0.45, -0.27, -0.08]}, "conductivity_mass_in_electron_masses": {"300 K": [8.7, 8.7, 8.8, 9.9], "600 K": [13, 13, 13, 14], "900 K": [18, 18, 18, 20]}, "seebeck_mass_in_electron_masses": {"300 K": [6.6, 6.6, 6.5, 5.7], "600 K": [4.8, 4.8, 4.7, 4.3], "900 K": [3.9, 3.9, 3.9, 3.7]}, "highest_power_factor_over_relaxation_time_1e10_W_per_m_K2_s": {"300 K": 6.3, "600 K": 6.9, "900 K": 6.6}, "doping_at_that_power_factor_per_cm3": {"300 K": 6e+20, "600 K": 9e+20, "900 K": 1e+21}, "seebeck_coefficient_at_that_power_factor_microvolt_per_K": {"300 K": 186, "600 K": 194, "900 K": 216}, "gap_of_these_bands_eV": 6.19}, "ground_state": {"method": "r²SCAN", "program": "dft", "energy_above_hull_meV_per_atom": 14, "magnetic_order": "none"}, "notes_on_the_results": {"notes": ["The holes are so heavy that they may hop rather than move in bands, which the calculation assumes.", "The bands are r²SCAN's, corrected by a fit to HSE06's own levels at 40 k-points. Near the edges the fit misses a point that is left out of it by about 3 meV, on average.", "The bands have a gap of 6.19 eV, against a gap of 4.97 eV in r²SCAN with spin–orbit coupling.", "Within 0.3 eV of their top, the valence bands have maxima at the zone-boundary point k = (0.5, −0.5, 0) (one valley) and at the zone-boundary point k = (0.5, 0, 0) (one valley, 0.17 eV lower). Here k is in the reciprocal axes of the conventional cell. Valleys with a barrier of under 15 meV between them count as one.", "The highest power factor is sought among the dopings of 10¹⁷ to 10²¹ per cm³ that give the coefficient the carriers' own sign, and leave the Fermi level within 0.5 eV of the gap. At 900 K it is still rising at one of those limits.", "The remaining notes are on the crystal's structure and ground state.", "The crystal's relaxation moved far from the starting structure."]}, "run_times": {"this_property": ["r²SCAN+SOC single point with band energies, 4 runs (24 atoms, 48 k-points): from 18 s (bands at 10 k-points) to 47 s (bands at 111 k-points) on 16 vCPUs (AMD EPYC), summing to 2.1 min.", "Gaussian-process model of a hybrid's correction to the bands, 3 runs: 1 to 2 s each on 4 vCPUs (AMD EPYC), summing to 5 s.", "HSE06+SOC single point with band energies, 2 runs (24 atoms, 18 k-points, light settings): 84 s (bands at 12 k-points) and 2.2 min (bands at 18 k-points) on 16 vCPUs (AMD EPYC).", "BoltzTraP2, band interpolation and Boltzmann transport (24 atoms, 12 bands, 224 irreducible k-points): 6 s on 4 vCPUs (AMD EPYC).", "BoltzTraP2, band interpolation and search for valleys (24 atoms, 12 bands, 224 irreducible k-points): 3 s on 4 vCPUs (AMD EPYC).", "Together these used 92 vCPU-minutes."]}}